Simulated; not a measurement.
{"formula": "YAg3Se3", "space_group": "R-3", "property": "orbital make-up of the electronic states", "method": {"name": "r²SCAN, with Löwdin's projections of the states", "program": "our DFT code", "known_error": "In our tests on 61 crystals, our DFT code and VASP agreed within 0.05 eV on a centre and 1 point on a share nine times in ten, but another choice of orbitals often changes a share by 10 to 60% of itself, and typically moves a centre by 0.1 eV, or by 0.3 for an early metal's d and 0.7 for a metal's p."}, "notes": ["Our DFT code projects the states on free atoms' orbitals, made orthogonal by Löwdin's method, and our own script averages over energy, so counts and shares are approximate.", "A shell's centre is the mean energy of the middle 80% of its filled states, over all its element's atoms, and its marks are the means around their 10% and 90% points. Its count includes its share of the bonds, so a formally empty shell has one too.", "Energies are from the valence-band top, and states are counted down to −12 eV, or −17 for Y 4d and Se 4p. A shell may have gaps between its marks, so its centre is a mean and needn't be a level. Weight in a distant band can pull a mark far out, and the centre too.", "The shares of the highest filled and the lowest empty state are means over any states that are degenerate with them. Those within 0.3 eV can differ, since a flatter band nearby can outweigh that state.", "The d shell of Y is wide enough to take in part of the neighbours' states, so its weight in the filled states can be too high.", "These states are calculated without spin–orbit coupling, which would split Se 4p.", "The remaining notes are on the crystal's structure and ground state.", "r²SCAN puts Cu's and Ag's filled d levels too high, so such a compound's gap is typically 0.6 to 1.1 eV too narrow, and can close."], "caution": "Some of these results are doubtful; see the notes after them.", "structure": {"cell": {"a": 7.428, "c": 20.913}, "sites": [["Ag", "18f", 0.0033, 0.3425, 0.3713], ["Y", "6c", 0, 0, 0.1664], ["Se", "18f", 0.001, 0.6628, 0.4274]], "relaxed_in": "r²SCAN", "starting_structure": "a calculated one from the Alexandria database"}, "values": {"filled_shells": {"Ag 4d": {"electrons_per_atom": 9.8, "centre_eV": -3.64, "lower_mark_eV": -4.7, "upper_mark_eV": -1.9}, "Y 4d": {"electrons_per_atom": 1.8, "centre_eV": null, "lower_mark_eV": null, "upper_mark_eV": -0.9}, "Se 4p": {"electrons_per_atom": 4.8, "centre_eV": -2.64, "lower_mark_eV": -4.8, "upper_mark_eV": -0.6}}, "shares_within_0.3_eV_of_the_valence_band_top_percent": {"Se 4p": 74, "Ag 4d": 21, "Y 4d": 2, "the rest": 3}, "shares_within_0.3_eV_of_the_conduction_band_bottom_percent": {"Se 4p": 17, "Y 4d": 6, "Ag 4d": 1, "the rest": 76}, "shares_of_the_highest_filled_state_percent": {"Se 4p": 80, "Ag 4d": 18, "the rest": 1}, "shares_of_the_lowest_empty_state_percent": {"Se 4p": 11, "Y 4d": 5, "Ag 4d": 1, "the rest": 83}}, "ground_state": {"method": "r²SCAN", "program": "our DFT code", "energy_above_hull_meV_per_atom": 24, "magnetic_order": "none"}, "notes_on_the_results": {"notes": ["Part of Y 4d lies far down, among the s bands, which pull its lower mark down to −10.9 eV, and can pull its centre too, which comes out at −3.31 eV, so neither is given as a value.", "The rest of the states lies in shells that aren't named, such as most elements' outer s, or in no orbital, as between the atoms. At the conduction-band bottom it is so large that the named shells are a poor description. Most metals' empty p shells aren't projected on, so their neighbours' counts and shares take in part of that weight."]}, "run_times": {"this_property": ["Our DFT code, r²SCAN single point with density of states (14 atoms, 4×4×4 k-mesh, 9×9×9 k-mesh for the density of states): 25 s on 16 vCPUs (AMD EPYC)."]}}